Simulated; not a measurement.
{"material": "amorphous SiO₂/largely crystalline HfO₂ with an oxide layer of 50% La and 50% Lu", "family": "dipole layers between amorphous silica and largely crystalline hafnia", "design": {"dopant": "La", "codopant": "Lu", "share": 50}, "added_cations_1e14_per_cm2": {"La": 3.63, "Lu": 3.63}, "method": "Learned potentials made this structure. NEP89 quenched the two films, and PET-MAD relaxed them, and then, with every mass set to 25 u, melted the middle of the stack at 5000 K, held it at 3200 K for 4.5 ps, cooled it to 1400 K in 9 ps and then to 100 K, and relaxed it. r²SCAN at 500 eV (PAW, Γ point, dipole correction) then relaxed it for up to 12 steps, towards 0.12 eV/Å. Atoms tagged 0 stayed where the potentials put them, and those tagged 2 moved as one body. The undoped stacks' and crystalline oxides' values were calculated beforehand in the DFT code, with the same PAW files. A threshold shift is the vacuum step of a blank, which is the same stack with a layer of HfO₂, less this stack's.", "check_against_measurements": "This method missed its check: for six elements, differences between mean shifts were 0.32 V off, where 0.25 was allowed and predicting no change gives 0.44. That supports a large change's direction, and not its size. The other quantities are unchecked. No measured shift was compared for Lu.", "limits": "There is no silicon channel, gate metal or fixed charge, and the layer was put at the interface by hand. The potentials have no explicit long-range electrostatics. PET-MAD's energies favour large dipoles more than r²SCAN's do, so it probably exaggerates differences between layers. The slab's free faces can set its gap. The melt's height is fixed by an assumed volume for each oxide, which the added thickness mostly repeats.", "note": "This is one small glass. Its step scatters from glass to glass by 0.6 to 1.2 V, depending on the layer, so only the mean of many is a prediction. A state's shares are as the DFT code divides it among the atoms, and another division would give other shares.", "zero_of_the_shifts": "The blank only adds HfO₂ to HfO₂, which should shift nothing, yet its vacuum step lies 0.26 ± 0.05 V from that of the stack with no layer, for an unknown cause. So the zero of these shifts is unsure by about that much, and those from the blank were mostly more negative than the measured ones.", "threshold_shift_of_all_cells_V": {"mean": -0.413, "standard_error": 0.068, "cells": 128, "mean_from_the_stack_with_no_layer": -0.148}, "r2SCAN": {"vacuum_step_hafnia_less_silica_eV": -0.979, "slab_gap_eV": 4.389, "highest_filled_state_shares": {"O": 0.94, "Si": 0.04, "Hf": 0.0, "Lu": 0.0, "La": 0.02}, "lowest_empty_state_shares": {"O": 0.57, "Si": 0.05, "Hf": 0.23, "Lu": 0.06, "La": 0.08}, "threshold_shift_V": -0.288, "largest_force_left_eV_per_angstrom": 0.068, "dopants": {"La": {"effective_coordination_number": 6.19, "oxygen_bond_angstrom": 2.438, "share_of_its_oxygens_on_Si": 0.57, "share_of_its_oxygens_on_Hf": 0.48}, "Lu": {"effective_coordination_number": 4.69, "oxygen_bond_angstrom": 2.178, "share_of_its_oxygens_on_Si": 0.82, "share_of_its_oxygens_on_Hf": 0.18}}, "Si_O_Si_bridges": 38, "oxygens_on_one_Si": 20, "O_O_bonds": 0}, "structure_from_the_learned_potentials": {"cell_angstrom": [10.5, 10.5, 29.0], "elements": "O O Si O O O O O O Si Si O Si Si Si O O O Si O O O Si O O O Si Si O O Si O O O Si O Si O O Si O O O O O Si O Si O Si Si O O Si Si Si O O O O O Si O O O O Si Si O O O O Hf O O Hf Hf O O Hf O O O Hf O O O O O O O O O Hf O O O Hf Hf O O Hf O Hf O O Hf O Hf O Hf O O O Hf O Hf Hf O O O O O Hf Hf O Hf Hf Hf Hf O O O O O O Hf O O O O Hf O O O O O O Lu La Lu La O La O O O O O La O Lu O Lu", "tags": "01111011100000101111101111100001011011100010001001100011011011101101010121122121111122211211222211222111122221212111122222112112111111221122222211111111111111111111", "positions_angstrom": [[4.499, 5.243, 7.906], [1.762, 2.818, 9.794], [2.841, 4.501, 13.937], [6.068, 0.027, 14.453], [2.683, 8.014, 11.696], [5.368, 9.921, 7.735], [4.425, 4.816, 14.209], [7.742, 8.216, 9.795], [9.773, 6.242, 13.021], [0.792, 3.009, 8.556], [7.914, 2.068, 6.282], [8.447, 5.785, 8.415], [2.76, 0.124, 5.541], [0.438, 2.083, 5.771], [9.9, 6.786, 11.519], [2.792, 8.955, 5.128], [0.822, 6.431, 10.817], [6.122, 6.139, 9.774], [2.388, 6.406, 11.336], [1.992, 4.896, 15.26], [8.584, 0.305, 10.441], [0.823, 3.657, 5.387], [6.522, 9.091, 13.803], [5.836, 1.147, 9.721], [9.61, 8.423, 11.492], [7.468, 2.896, 10.549], [1.16, 0.425, 15.119], [3.788, 9.513, 7.929], [1.086, 4.467, 7.837], [6.609, 2.054, 5.277], [2.963, 7.455, 5.959], [3.479, 5.919, 10.248], [4.731, 3.863, 5.651], [5.046, 3.756, 10.019], [4.762, 5.25, 9.495], [4.02, 1.155, 5.123], [9.902, 2.756, 15.397], [7.665, 8.41, 14.758], [3.511, 10.323, 12.23], [8.201, 5.135, 6.958], [9.337, 1.757, 5.528], [6.716, 5.608, 6.389], [1.386, 10.291, 10.734], [8.079, 3.522, 6.986], [2.84, 0.066, 7.161], [6.01, 0.874, 8.151], [8.601, 5.99, 10.872], [5.057, 2.26, 5.809], [9.622, 5.495, 6.188], [8.845, 1.986, 10.387], [5.868, 2.502, 10.642], [3.342, 8.028, 7.436], [1.396, 0.926, 5.081], [5.08, 5.308, 6.376], [2.771, 9.577, 10.942], [5.675, 4.1, 14.932], [7.493, 1.018, 7.472], [0.819, 1.931, 15.647], [5.482, 2.506, 15.117], [1.676, 6.366, 5.976], [8.728, 1.622, 15.384], [8.252, 9.28, 10.97], [9.733, 2.62, 9.193], [4.261, 6.503, 5.578], [3.6, 9.455, 9.556], [7.058, 4.551, 14.16], [0.707, 5.04, 6.325], [7.666, 6.567, 9.63], [0.707, 1.94, 7.353], [9.441, 3.914, 16.469], [5.08, 1.998, 7.422], [5.424, 2.208, 12.12], [9.227, 4.762, 22.38], [5.773, 10.283, 20.245], [0.208, 9.849, 15.911], [3.975, 2.175, 23.485], [7.475, 2.176, 23.487], [2.792, 0.104, 15.028], [5.724, 6.124, 23.86], [0.434, 1.212, 19.819], [2.192, 5.024, 20.265], [7.198, 7.76, 17.954], [4.035, 7.855, 18.227], [7.559, 6.522, 19.765], [0.471, 8.898, 22.104], [9.228, 3.32, 23.909], [3.975, 8.898, 22.101], [2.256, 7.6, 20.102], [0.684, 0.127, 13.568], [3.979, 6.176, 21.902], [5.786, 7.591, 20.093], [7.587, 5.163, 18.289], [7.469, 8.896, 22.102], [9.22, 10.01, 22.387], [7.473, 6.178, 21.902], [9.22, 0.876, 23.86], [3.968, 2.638, 18.192], [0.556, 6.457, 19.744], [5.723, 10.014, 22.39], [7.48, 3.648, 22.094], [2.224, 3.317, 23.903], [4.014, 1.234, 19.789], [5.734, 5.06, 20.166], [1.056, 6.394, 16.271], [9.346, 5.051, 20.175], [0.475, 6.178, 21.9], [5.728, 4.764, 22.378], [5.724, 0.879, 23.866], [0.472, 7.421, 23.49], [3.877, 5.114, 18.332], [3.974, 7.422, 23.49], [9.102, 2.327, 19.938], [9.219, 8.566, 23.914], [5.75, 2.345, 19.96], [5.683, 9.012, 18.639], [1.708, 7.673, 14.87], [9.203, 3.761, 18.496], [0.473, 2.174, 23.484], [2.223, 6.122, 23.856], [3.977, 3.646, 22.092], [2.223, 0.875, 23.857], [0.471, 0.927, 21.901], [9.331, 7.532, 19.618], [7.443, 1.159, 19.719], [7.47, 7.422, 23.491], [0.5, 2.707, 18.388], [2.268, 3.744, 18.672], [2.223, 10.009, 22.385], [2.38, 9.106, 18.687], [5.644, 3.878, 18.478], [2.454, 5.514, 12.674], [9.145, 10.345, 20.109], [4.034, 10.348, 18.286], [2.272, 2.305, 20.097], [3.981, 0.927, 21.903], [2.223, 8.565, 23.913], [4.01, 6.463, 19.801], [2.34, 10.291, 20.322], [7.471, 0.928, 21.903], [0.475, 3.647, 22.09], [5.72, 8.569, 23.919], [2.227, 4.761, 22.378], [9.224, 6.124, 23.858], [5.726, 3.322, 23.905], [2.776, 2.942, 13.464], [5.834, 4.625, 16.464], [7.291, 9.317, 12.296], [0.778, 10.388, 18.382], [8.676, 4.243, 12.759], [9.978, 8.602, 14.105], [4.359, 1.356, 13.671], [7.567, 6.235, 16.068], [0.744, 5.221, 18.101], [9.401, 9.137, 17.846], [7.118, 10.465, 17.953], [5.201, 8.174, 13.76], [1.036, 7.734, 17.883], [7.373, 2.592, 18.01], [9.551, 2.434, 11.767], [1.315, 1.807, 11.841], [9.72, 6.987, 15.981], [6.916, 1.25, 16.15], [10.076, 3.546, 14.011], [3.209, 8.762, 13.853]]}, "structure_after_r2SCAN": {"cell_angstrom": [10.5, 10.5, 29.0], "elements": "O O Si O O O O O O Si Si O Si Si Si O O O Si O O O Si O O O Si Si O O Si O O O Si O Si O O Si O O O O O Si O Si O Si Si O O Si Si Si O O O O O Si O O O O Si Si O O O O Hf O O Hf Hf O O Hf O O O Hf O O O O O O O O O Hf O O O Hf Hf O O Hf O Hf O O Hf O Hf O Hf O O O Hf O Hf Hf O O O O O Hf Hf O Hf Hf Hf Hf O O O O O O Hf O O O O Hf O O O O O O Lu La Lu La O La O O O O O La O Lu O Lu", "tags": "01111011100000101111101111100001011011100010001001100011011011101101010121122121111122211211222211222111122221212111122222112112111111221122222211111111111111111111", "positions_angstrom": [[4.499, 5.243, 7.906], [1.817, 2.855, 9.754], [3.402, 4.602, 13.911], [6.637, 0.192, 14.437], [2.939, 8.093, 11.754], [5.368, 9.921, 7.735], [4.999, 4.943, 14.085], [7.871, 8.208, 9.782], [9.995, 6.396, 13.02], [0.792, 3.009, 8.556], [7.914, 2.068, 6.282], [8.447, 5.785, 8.415], [2.76, 0.124, 5.541], [0.438, 2.083, 5.771], [10.106, 6.862, 11.493], [2.792, 8.955, 5.128], [1.067, 6.469, 10.894], [6.239, 6.132, 9.808], [2.641, 6.492, 11.384], [2.686, 5.007, 15.304], [8.744, 0.302, 10.274], [0.823, 3.657, 5.387], [7.056, 9.249, 13.797], [5.887, 1.167, 9.72], [9.84, 8.483, 11.358], [7.634, 2.893, 10.441], [1.756, 0.598, 15.052], [3.788, 9.513, 7.929], [1.086, 4.467, 7.837], [6.609, 2.054, 5.277], [2.963, 7.455, 5.959], [3.639, 5.985, 10.232], [4.731, 3.863, 5.651], [5.162, 3.766, 10.007], [4.878, 5.262, 9.48], [4.02, 1.155, 5.123], [10.655, 3.076, 15.107], [8.329, 8.661, 14.63], [3.95, 10.358, 12.206], [8.201, 5.135, 6.958], [9.337, 1.757, 5.528], [6.716, 5.608, 6.389], [1.649, 10.421, 10.886], [8.079, 3.522, 6.986], [2.84, 0.066, 7.161], [6.01, 0.874, 8.151], [8.828, 6.02, 10.848], [5.057, 2.26, 5.809], [9.622, 5.495, 6.188], [8.984, 1.959, 10.347], [6.046, 2.539, 10.601], [3.342, 8.028, 7.436], [1.396, 0.926, 5.081], [5.08, 5.308, 6.376], [3.026, 9.672, 11.013], [6.272, 4.266, 14.811], [7.493, 1.018, 7.472], [1.456, 2.137, 15.477], [6.085, 2.678, 15.045], [1.676, 6.366, 5.976], [9.345, 2.109, 15.032], [8.458, 9.308, 10.872], [9.779, 2.7, 9.162], [4.261, 6.503, 5.578], [3.67, 9.45, 9.549], [7.617, 4.687, 13.982], [0.707, 5.04, 6.325], [7.779, 6.567, 9.661], [0.707, 1.94, 7.353], [10.366, 4.287, 16.177], [5.08, 1.998, 7.422], [5.748, 2.283, 12.117], [10.21, 5.072, 22.17], [6.737, 10.578, 20.042], [0.719, 10.082, 15.785], [4.958, 2.485, 23.276], [8.458, 2.486, 23.278], [3.36, 0.18, 15.06], [6.707, 6.434, 23.651], [1.393, 1.474, 19.579], [3.135, 5.325, 20.052], [8.094, 7.983, 17.787], [4.983, 8.119, 18.021], [8.471, 6.761, 19.556], [1.454, 9.208, 21.894], [10.211, 3.629, 23.7], [4.958, 9.207, 21.891], [3.198, 7.906, 19.897], [1.312, 0.294, 13.512], [4.962, 6.486, 21.692], [6.717, 7.884, 19.928], [8.504, 5.399, 18.056], [8.452, 9.206, 21.893], [10.203, 10.32, 22.177], [8.456, 6.487, 21.692], [10.204, 1.186, 23.65], [4.912, 2.895, 17.997], [1.492, 6.744, 19.586], [6.706, 10.324, 22.18], [8.463, 3.957, 21.884], [3.207, 3.627, 23.694], [4.964, 1.507, 19.577], [6.717, 5.358, 19.969], [1.673, 6.547, 16.165], [10.267, 5.309, 19.98], [1.458, 6.488, 21.691], [6.711, 5.074, 22.169], [6.707, 1.189, 23.657], [1.455, 7.731, 23.28], [4.822, 5.375, 18.18], [4.957, 7.732, 23.28], [10.063, 2.618, 19.676], [10.202, 8.875, 23.705], [6.708, 2.631, 19.77], [6.62, 9.275, 18.465], [2.239, 7.781, 14.692], [10.188, 4.067, 18.265], [1.456, 2.484, 23.274], [3.206, 6.432, 23.647], [4.96, 3.956, 21.882], [3.206, 1.185, 23.647], [1.454, 1.237, 21.691], [10.255, 7.782, 19.499], [8.401, 1.456, 19.504], [8.453, 7.731, 23.281], [1.466, 2.949, 18.14], [3.212, 4.008, 18.472], [3.206, 10.319, 22.175], [3.314, 9.375, 18.459], [6.595, 4.14, 18.307], [2.855, 5.586, 12.696], [10.121, 10.646, 19.916], [4.991, 10.616, 18.076], [3.224, 2.597, 19.891], [4.964, 1.237, 21.693], [3.206, 8.875, 23.703], [4.943, 6.753, 19.603], [3.31, 10.582, 20.09], [8.454, 1.237, 21.694], [1.458, 3.957, 21.88], [6.703, 8.878, 23.709], [3.21, 5.071, 22.169], [10.207, 6.434, 23.649], [6.709, 3.631, 23.695], [3.31, 3.042, 13.474], [6.578, 4.85, 16.294], [7.56, 9.431, 12.212], [1.734, 10.64, 18.146], [9.131, 4.251, 12.618], [10.621, 8.768, 13.94], [4.839, 1.458, 13.741], [8.272, 6.472, 15.821], [1.527, 5.437, 17.991], [10.239, 9.344, 17.744], [8.065, 10.712, 17.764], [5.789, 8.26, 13.916], [1.966, 7.934, 17.676], [8.289, 2.84, 17.772], [9.728, 2.33, 11.727], [1.637, 2.033, 11.873], [10.38, 7.288, 15.947], [7.676, 1.504, 15.989], [10.871, 3.729, 13.638], [3.798, 8.854, 13.819]]}, "run_times": ["melt and quench of 2 cells with the learned potential PET-MAD, 64 runs (164 atoms): 2,017 to 5,329 s each on 4 vCPUs (AMD EPYC, Intel Xeon).", "r²SCAN relaxation, 128 runs (164 atoms): 129 to 757 s each on 16 vCPUs (AMD EPYC, Intel Xeon).", "HSE06 single point, 4 runs (164 atoms): 446 to 732 s each on 16 vCPUs (AMD EPYC, Intel Xeon)."]}